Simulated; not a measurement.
{"formula": "MgFeAlO4", "space_group": "P4_122", "property": "electric field gradients and quadrupole couplings", "method": {"name": "r²SCAN+U (U = 2.5 eV on Fe)", "program": "dft", "known_error": "In our tests on 74 crystals, none a known magnet or with a U, 83 quadrupole couplings lay typically 10% from the measured ones, but small ones can be far off, and in four salts with nearly degenerate d orbitals Fe's Mössbauer splittings were mostly 1.6 to 3 times too large."}, "notes": ["The gradients are for atoms at rest. Vzz is the tensor's principal value of largest size. A coupling is the size of eQVzz/h, for the isotope's tabulated quadrupole moment Q (Stone, IAEA, INDC(NDS)-0833, 2021). A site's number counts its element's sites in the structure's order.", "The gradients are those of the magnetic state, whose order, uneven filling of the orbitals or slight distortion can give a site a gradient or an asymmetry that the structure's symmetry forbids. Where it makes a site's atoms differ, the largest is given. An NQR line leaves out the hyperfine field of that order, which would split it.", "The remaining notes are on the crystal's structure and ground state.", "In our tests on oxides, the gap in r²SCAN with a U missed measured ones by 0.5 eV on average, and was about as often too wide as too narrow.", "r²SCAN+U can choose the wrong magnetic order, or give one to a crystal that really has none."], "caution": "Some of these results are doubtful; see the notes after them.", "structure": {"cell": {"a": 5.821, "c": 8.227}, "sites": [["Mg", "4a", 0, 0.2443, 0], ["Fe", "4b", 0.5, 0.2411, 0], ["Al", "4c", 0.2516, 0.2516, 0.375], ["O", "8d", 0.0018, 0.2546, 0.7489], ["O", "8d", 0.2541, 0.4955, 0.9965]], "relaxed_in": "r²SCAN+U (U = 2.5 eV on Fe)", "starting_structure": "a calculated one from the Open Quantum Materials Database"}, "values": {"sites": {"Mg": {"Vzz_1e21_V_per_m2": 0.52, "asymmetry": 0.24, "isotope": "25Mg", "quadrupole_coupling_size_MHz": 2.5, "highest_NQR_line_MHz": 0.741}, "Fe": {"Vzz_1e21_V_per_m2": 1.99, "asymmetry": 0.29}, "Al": {"Vzz_1e21_V_per_m2": -0.51, "asymmetry": 0.87, "Vzz_axis": "at 35° to its shortest bond (to O)", "isotope": "27Al", "quadrupole_coupling_size_MHz": 1.8, "highest_NQR_line_MHz": 0.487}, "O1": {"Vzz_1e21_V_per_m2": 4.62, "asymmetry": 0.51, "isotope": "17O", "quadrupole_coupling_size_MHz": 2.86, "highest_NQR_line_MHz": 0.82}, "O2": {"Vzz_1e21_V_per_m2": 4.23, "asymmetry": 0.75, "isotope": "17O", "quadrupole_coupling_size_MHz": 2.62, "highest_NQR_line_MHz": 0.722}}}, "ground_state": {"method": "r²SCAN+U", "program": "dft", "energy_above_hull_meV_per_atom": 48, "magnetic_order": "antiferromagnetic"}, "notes_on_the_results": {"notes": ["By Löwdin's projections, Al's p orbital along the axis of Vzz holds 0.42 electrons, and the two across it 0.42 each on average. These counts move charge from anions to cations, so they compare only between sites with like neighbours, and to about 0.03 electron. In our tests an imbalance of under 0.2 electron followed the gradient poorly.", "Where the asymmetry is near 1, Vzz's sign and axis say little.", "The remaining notes are on the crystal's structure and ground state.", "Another structure of this formula, one from the Materials Project in space group Imma, lies 17 meV per atom below the crystal."]}, "run_times": {"this_property": ["r²SCAN+U single point with electric field gradients (56 atoms, 96 k-points, spin-polarised): 45 s on 16 vCPUs (AMD EPYC).", "r²SCAN+U single point (56 atoms, 96 k-points, spin-polarised): 89 s on 16 vCPUs (Intel Xeon).", "Together these used 36 vCPU-minutes."]}}